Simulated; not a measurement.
{"material": "amorphous Al₇₄Hf₁₃Mg₁₃ oxide", "family": "amorphous high-κ oxides", "design": {"base": "Al", "second": "Hf", "second_percent": 13, "third": "Mg", "third_percent": 13, "fourth": null, "fourth_percent": 0, "nitrogen": 0}, "nominal_atomic_percent": {"Al": 29.6, "Hf": 5.2, "Mg": 5.2, "O": 60.0}, "method": "One cell of this glass, which learned potentials quenched from the melt and DFT then relaxed. One cell's values scatter about the glass's. Springs kept the hot anions from pairing. So fast a quench leaves more disorder than a real glass has, and the composition may really crystallise or unmix. VASP then calculated the cells in r²SCAN+rVV10 at one k-point, without spin. A cell counts as relaxed if no force is over 0.15 eV/Å. A learned potential proposes how the ions follow a strain or a field, and directions in which it slides are pinned. That can leave one cell's modulus a fifth too high. The moduli are Voigt's averages, an upper bound. Neighbours are counted within 1.32 times the cation's usual distance to its three nearest anions, and their means are over the cations. The mean bond length averages each kind of bond's median. The formation energy is from the elements' crystals and molecules, whose runs had their own cutoff and k-meshes, with no correction. The electrons' responses are plain r²SCAN's. The spectrum is of independent electrons on a finer mesh, with the empty bands raised by HSE06's shift. Tauc's line is fitted where α is 30,000 to 200,000 per cm, and no gap is given where it ends well below the cells' lowest transitions. The index is at 633 nm, from ε∞ in a finite field, with that spectrum's dispersion.", "check_against_measurements": {"summary": "Against measurements on dense films and bulk glasses of oxides and oxynitrides, this method's mean error, and its root-mean-square error in a change, were: density 1% low and 5% (45 cases); Young's modulus 18% low and 21% (29 cases); index 1% high and 3% (34 cases); dielectric constant κ 3% low and 37% (76 cases); Tauc gap 13% low and 23% (31 cases, and 1 with no value). Over amorphous materials of all sorts, they were 1% high and 2% for 50 bond lengths, and 1% high and 13% for 53 coordination numbers. No formation energy or thermal conductivity was compared.", "properties": {"density": {"bar": "met", "least_change_taken_as_resolved": "12%"}, "Young's modulus": {"bar": "missed, with an error in a change of 21% (23% among films), against a bar of 11% and 64% for predicting no change", "least_change_taken_as_resolved": "26%"}, "refractive index": {"bar": "missed, with an error in a change of 4.1% among films, against a bar of 3.5% and 19% for predicting no change", "least_change_taken_as_resolved": "7%"}, "dielectric constant κ": {"bar": "missed, with an error in a change of 37% (45% among films), against a bar of 15% and 90% for predicting no change", "least_change_taken_as_resolved": "57%"}, "Tauc gap": {"bar": "missed, with an error in a change of 23%, against a bar of 9% and 39% for predicting no change", "least_change_taken_as_resolved": "26%"}, "mean bond length": {"bar": "missed, with an error in a change of 2.7% among films, against a bar of 2% and 22% for predicting no change", "least_change_taken_as_resolved": "4%"}, "mean coordination number": {"bar": "missed, with an error in a change of 13% (15% among films), against a bar of 10% and 69% for predicting no change", "least_change_taken_as_resolved": "17%"}}}, "atoms_in_the_cell": {"Al": 30, "Hf": 5, "Mg": 5, "O": 60}, "density_g_per_cm3": 4.332, "youngs_modulus_gpa": 163.23, "mean_coordination": 5.05, "mean_bond_length_angstrom": 1.905, "formation_energy_ev_per_atom": -3.275, "static_dielectric_constant": 10.846, "refractive_index": 1.756, "tauc_gap_ev": 5.914, "bulk_modulus_gpa": 121.658, "shear_modulus_gpa": 63.942, "electronic_dielectric_constant": 3.03, "hse06_gap_between_levels_at_gamma_ev": 5.447, "failures": [], "structure_from_the_learned_potential": {"cubic_cell_side_angstrom": 10.248, "positions_angstrom": {"Al": [[6.561, 2.625, 4.564], [8.635, 9.191, 1.471], [3.369, 8.291, 3.651], [4.138, 0.665, 4.521], [1.488, 7.063, 6.037], [8.124, 8.304, 5.733], [9.137, 1.183, 5.126], [7.568, 5.299, 5.562], [1.182, 8.714, 1.771], [3.091, 8.089, 0.24], [8.352, 3.819, 0.141], [4.912, 7.933, 6.033], [0.231, 4.948, 5.226], [7.818, 0.695, 9.609], [4.188, 5.405, 0.179], [4.1, 0.068, 1.595], [2.851, 9.147, 7.039], [9.285, 5.327, 7.721], [0.615, 9.58, 4.769], [8.019, 7.899, 8.781], [0.12, 3.942, 2.258], [0.035, 6.705, 0.303], [1.772, 2.371, 4.43], [9.748, 2.268, 7.915], [4.771, 5.187, 4.958], [5.991, 7.655, 0.75], [5.885, 4.675, 2.306], [7.805, 2.022, 2.229], [6.319, 5.696, 8.291], [3.613, 5.835, 7.764]], "Hf": [[1.185, 0.639, 9.852], [8.311, 6.291, 2.853], [5.61, 2.808, 9.387], [3.379, 2.92, 1.683], [2.731, 3.098, 7.093]], "Mg": [[6.442, 0.033, 6.797], [2.671, 5.66, 2.918], [4.498, 0.152, 8.95], [1.318, 4.041, 9.813], [6.566, 9.434, 3.479]], "O": [[7.643, 4.982, 1.438], [1.851, 2.305, 0.443], [3.494, 9.357, 5.232], [9.05, 9.588, 4.84], [2.731, 4.787, 1.0], [8.974, 4.35, 6.083], [1.173, 3.496, 5.633], [1.235, 1.983, 8.056], [6.333, 2.94, 2.826], [8.543, 6.838, 4.873], [5.312, 6.424, 6.919], [4.725, 9.263, 7.323], [1.136, 8.829, 6.244], [5.231, 6.215, 1.4], [3.619, 4.715, 6.21], [1.5, 6.164, 4.525], [4.823, 4.783, 8.793], [8.011, 8.889, 7.364], [9.66, 4.888, 3.541], [2.5, 9.791, 1.0], [3.456, 1.341, 2.961], [4.783, 8.961, 0.418], [4.661, 9.486, 3.073], [4.267, 6.978, 4.548], [3.655, 6.799, 9.452], [0.139, 5.058, 0.858], [4.163, 2.15, 8.159], [7.138, 4.198, 9.059], [7.213, 8.005, 2.07], [5.037, 3.84, 0.833], [7.715, 6.089, 7.239], [7.988, 9.215, 10.049], [5.819, 1.07, 5.021], [9.48, 1.093, 9.248], [2.517, 9.843, 8.649], [6.206, 4.04, 5.584], [6.44, 8.652, 5.291], [1.548, 8.915, 3.502], [2.861, 7.499, 2.068], [9.682, 7.594, 1.804], [9.29, 6.678, 9.125], [8.706, 1.559, 6.727], [9.62, 3.858, 8.842], [2.952, 7.333, 6.95], [1.642, 3.368, 2.955], [4.257, 4.468, 3.334], [3.13, 1.83, 5.429], [1.309, 7.829, 0.111], [0.581, 1.079, 4.588], [8.218, 2.151, 4.068], [9.25, 2.852, 1.53], [0.006, 9.976, 1.195], [7.705, 0.251, 2.255], [6.589, 7.08, 9.426], [6.655, 5.597, 3.816], [4.492, 1.405, 0.495], [7.335, 2.165, 0.337], [2.283, 4.67, 8.314], [6.416, 0.925, 8.585], [0.343, 6.036, 6.78]]}}, "structure_relaxed_by_dft": {"cubic_cell_side_angstrom": 10.218, "positions_angstrom": {"Al": [[6.523, 2.615, 4.55], [8.634, 9.157, 1.484], [3.354, 8.242, 3.628], [4.129, 0.635, 4.503], [1.462, 7.055, 6.033], [8.101, 8.271, 5.723], [9.102, 1.197, 5.108], [7.535, 5.28, 5.551], [1.259, 8.634, 1.783], [3.017, 8.267, 10.114], [8.347, 3.82, 0.15], [4.896, 7.91, 5.996], [0.225, 4.928, 5.222], [7.793, 0.693, 9.613], [4.141, 5.441, 0.178], [4.095, 0.069, 1.574], [2.867, 9.116, 7.014], [9.243, 5.293, 7.712], [0.607, 9.571, 4.768], [8.0, 7.876, 8.762], [0.122, 3.914, 2.261], [0.036, 6.687, 0.302], [1.783, 2.354, 4.414], [9.742, 2.226, 7.901], [4.762, 5.173, 4.922], [5.943, 7.658, 0.755], [5.861, 4.674, 2.287], [7.763, 2.027, 2.221], [6.299, 5.698, 8.274], [3.61, 5.807, 7.715]], "Hf": [[1.165, 0.635, 9.883], [8.292, 6.266, 2.846], [5.607, 2.824, 9.359], [3.394, 2.923, 1.701], [2.724, 3.074, 7.075]], "Mg": [[6.451, 0.032, 6.779], [2.637, 5.654, 2.905], [4.545, 0.19, 8.916], [1.327, 4.042, 9.809], [6.552, 9.409, 3.468]], "O": [[7.602, 4.955, 1.45], [1.833, 2.302, 0.464], [3.52, 9.294, 5.224], [9.015, 9.565, 4.834], [2.705, 4.777, 0.991], [8.939, 4.332, 6.075], [1.17, 3.472, 5.629], [1.257, 1.878, 8.026], [6.278, 2.924, 2.81], [8.51, 6.814, 4.846], [5.294, 6.41, 6.895], [4.729, 9.246, 7.307], [1.142, 8.837, 6.254], [5.196, 6.218, 1.406], [3.62, 4.679, 6.182], [1.476, 6.149, 4.526], [4.807, 4.778, 8.768], [7.994, 8.871, 7.349], [9.631, 4.859, 3.54], [2.493, 9.788, 0.996], [3.43, 1.335, 2.967], [4.765, 8.976, 0.362], [4.647, 9.453, 3.049], [4.266, 6.941, 4.52], [3.633, 6.806, 9.371], [0.109, 5.034, 0.86], [4.152, 2.122, 8.147], [7.146, 4.216, 9.032], [7.189, 7.983, 2.069], [5.015, 3.858, 0.817], [7.691, 6.097, 7.214], [7.983, 9.185, 10.031], [5.807, 1.048, 4.997], [9.453, 1.094, 9.262], [2.583, 9.646, 8.732], [6.18, 4.02, 5.572], [6.424, 8.625, 5.276], [1.563, 8.932, 3.517], [2.782, 7.47, 2.086], [9.66, 7.556, 1.812], [9.246, 6.636, 9.111], [8.679, 1.537, 6.72], [9.621, 3.821, 8.816], [2.948, 7.309, 6.91], [1.648, 3.373, 2.96], [4.224, 4.438, 3.309], [3.124, 1.789, 5.43], [1.282, 7.831, 0.069], [0.566, 1.092, 4.567], [8.179, 2.159, 4.05], [9.223, 2.83, 1.532], [0.035, 9.926, 1.226], [7.682, 0.256, 2.234], [6.562, 7.075, 9.411], [6.615, 5.574, 3.809], [4.497, 1.424, 0.507], [7.3, 2.178, 0.341], [2.276, 4.641, 8.289], [6.416, 0.93, 8.563], [0.331, 6.021, 6.781]]}}, "run_times": ["melt and quench on the learned potential PET-MAD-S 1.6 (with VASP's single points, to correct its pressure), 6 runs (100 to 103 atoms): 7,081 to 8,175 s each on 4 vCPUs (AMD EPYC).", "r²SCAN+rVV10 relaxation in VASP, 6 runs (100 to 103 atoms): 232 to 956 s each on 16 vCPUs (AMD EPYC, Intel Xeon).", "r²SCAN response to a field in VASP, 4 runs (100 to 103 atoms): 587 to 1,824 s each on 16 vCPUs (AMD EPYC, Intel Xeon).", "r²SCAN+rVV10 force constants in VASP, 4 runs (100 to 103 atoms): 550 to 1,174 s each on 16 vCPUs (AMD EPYC, Intel Xeon).", "r²SCAN+rVV10 elastic constants in VASP, 6 runs (100 to 103 atoms): 556 to 1,802 s each on 16 vCPUs (AMD EPYC, Intel Xeon).", "HSE06 levels in VASP, 4 runs (100 to 103 atoms): 139 to 210 s each on 16 vCPUs (AMD EPYC, Intel Xeon).", "r²SCAN optical spectrum in VASP, 4 runs (100 to 103 atoms): 403 to 924 s each on 16 vCPUs (AMD EPYC, Intel Xeon)."]}